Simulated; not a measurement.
{"material": "amorphous SiO₂/largely crystalline HfO₂ with an oxide layer of 75% Ba and 25% V", "family": "dipole layers between amorphous silica and largely crystalline hafnia", "design": {"dopant": "V", "codopant": "Ba", "share": 75}, "added_cations_1e14_per_cm2": {"Ba": 5.44, "V": 1.81}, "method": "Learned potentials made this structure. NEP89 quenched the two films, and PET-MAD relaxed them, and then, with every mass set to 25 u, melted the middle of the stack at 5000 K, held it at 3200 K for 4.5 ps, cooled it to 1400 K in 9 ps and then to 100 K, and relaxed it. r²SCAN at 500 eV (PAW, Γ point, dipole correction) then relaxed it for up to 12 steps, towards 0.12 eV/Å. Atoms tagged 0 stayed where the potentials put them, and those tagged 2 moved as one body. The undoped stacks' and crystalline oxides' values were calculated beforehand in the DFT code, with the same PAW files. A threshold shift is the vacuum step of a blank, which is the same stack with a layer of HfO₂, less this stack's.", "check_against_measurements": "This method missed its check: for six elements, differences between mean shifts were 0.32 V off, where 0.25 was allowed and predicting no change gives 0.44. That supports a large change's direction, and not its size. The other quantities are unchecked. No measured shift was compared for Ba. No measured shift was compared for V.", "limits": "There is no silicon channel, gate metal or fixed charge, and the layer was put at the interface by hand. The potentials have no explicit long-range electrostatics. PET-MAD's energies favour large dipoles more than r²SCAN's do, so it probably exaggerates differences between layers. The slab's free faces can set its gap. The melt's height is fixed by an assumed volume for each oxide, which the added thickness mostly repeats.", "note": "This is one small glass. Its step scatters from glass to glass by 0.6 to 1.2 V, depending on the layer, so only the mean of many is a prediction. A state's shares are as the DFT code divides it among the atoms, and another division would give other shares.", "zero_of_the_shifts": "The blank only adds HfO₂ to HfO₂, which should shift nothing, yet its vacuum step lies 0.26 ± 0.05 V from that of the stack with no layer, for an unknown cause. So the zero of these shifts is unsure by about that much, and those from the blank were mostly more negative than the measured ones.", "threshold_shift_of_all_cells_V": {"mean": -1.229, "standard_error": 0.091, "cells": 128, "mean_from_the_stack_with_no_layer": -0.965}, "r2SCAN": {"vacuum_step_hafnia_less_silica_eV": -1.598, "slab_gap_eV": 1.688, "highest_filled_state_shares": {"O": 0.95, "Si": 0.03, "Hf": 0.0, "V": 0.0, "Ba": 0.02}, "lowest_empty_state_shares": {"O": 0.22, "Si": 0.0, "Hf": 0.04, "V": 0.74, "Ba": 0.0}, "threshold_shift_V": -0.297, "largest_force_left_eV_per_angstrom": 0.101, "dopants": {"Ba": {"effective_coordination_number": 6.26, "oxygen_bond_angstrom": 2.749, "share_of_its_oxygens_on_Si": 0.8, "share_of_its_oxygens_on_Hf": 0.23}, "V": {"effective_coordination_number": 4.0, "oxygen_bond_angstrom": 1.745, "share_of_its_oxygens_on_Si": 0.0, "share_of_its_oxygens_on_Hf": 0.67}}, "Si_O_Si_bridges": 42, "oxygens_on_one_Si": 12, "O_O_bonds": 0}, "structure_from_the_learned_potentials": {"cell_angstrom": [10.5, 10.5, 30.0], "elements": "O O O O Si Si O Si Si Si Si O O Si O O O O Si O O O Si O O O Si Si O Si Si Si Si O O O O Si O O O Si O Si O O O O Si O O O O O O Si Si O Si O O O O O Si O O O O Si O O Hf O O O O O O O O O O O O O O Hf O Hf O Hf O O Hf O O O O O Hf Hf O Hf O O O O O Hf O Hf Hf Hf O Hf O Hf O Hf O O O O O O Hf Hf Hf O Hf O O O Hf Hf Hf O O O O Hf Hf O V O Ba Ba Ba O Ba O Ba O O Ba O V O O O O O", "tags": "1110011010111111010010010010010001010111011110111000001101001110101001011121111211222112221122121211212122222221122212121212111222121121211211121111111111111111111", "positions_angstrom": [[2.101, 2.076, 14.64], [0.631, 6.419, 10.462], [0.48, 4.176, 15.313], [1.158, 9.436, 7.406], [10.282, 9.322, 8.212], [4.67, 4.918, 15.344], [7.721, 1.312, 11.826], [3.871, 9.848, 6.72], [1.843, 3.417, 15.552], [7.702, 5.45, 6.672], [3.388, 0.452, 9.487], [3.7, 6.829, 10.625], [5.142, 5.396, 13.789], [6.457, 6.201, 13.157], [5.863, 10.268, 12.585], [10.038, 1.71, 10.644], [6.388, 6.367, 6.473], [1.818, 8.505, 11.371], [8.786, 3.986, 9.065], [4.925, 8.612, 6.55], [10.255, 4.577, 8.913], [4.45, 1.598, 9.042], [5.206, 7.167, 7.233], [1.774, 1.685, 12.155], [5.641, 7.363, 8.798], [8.546, 9.056, 5.632], [4.305, 9.968, 12.394], [4.771, 2.083, 7.529], [7.656, 3.997, 5.937], [0.991, 5.012, 9.773], [1.164, 9.407, 5.794], [3.706, 4.853, 8.129], [9.131, 0.048, 6.035], [4.826, 4.957, 9.367], [3.899, 6.18, 7.193], [8.3, 3.621, 10.537], [9.299, 10.493, 7.665], [8.856, 2.43, 11.564], [5.357, 2.404, 12.58], [4.028, 8.398, 12.688], [9.624, 7.906, 7.752], [0.326, 8.024, 10.945], [3.434, 0.271, 13.5], [1.905, 0.88, 13.576], [3.836, 10.336, 10.885], [0.422, 7.996, 5.386], [1.951, 1.263, 9.612], [6.089, 6.324, 11.464], [5.186, 6.424, 10.098], [3.931, 3.467, 7.297], [6.352, 2.299, 7.396], [4.395, 0.877, 6.485], [0.125, 0.099, 5.329], [2.744, 9.601, 5.536], [9.558, 0.807, 16.251], [1.097, 2.054, 10.758], [9.46, 7.758, 6.116], [9.785, 7.928, 12.117], [7.792, 2.586, 6.743], [8.871, 6.288, 5.896], [4.489, 6.345, 16.121], [6.99, 1.247, 14.399], [6.53, 7.599, 14.043], [8.246, 1.367, 5.753], [6.434, 1.304, 12.885], [8.867, 2.793, 7.954], [1.266, 3.739, 10.804], [2.251, 5.004, 8.827], [7.91, 5.144, 8.277], [2.935, 7.463, 11.922], [3.472, 9.816, 8.308], [10.444, 9.125, 9.793], [1.983, 2.649, 18.963], [9.834, 8.653, 15.943], [1.508, 9.516, 24.668], [5.733, 2.524, 21.108], [8.338, 4.346, 18.932], [6.955, 6.105, 17.305], [6.056, 4.741, 19.641], [6.75, 6.018, 24.671], [3.224, 9.556, 20.998], [0.55, 6.07, 21.006], [1.822, 7.766, 22.852], [9.566, 9.521, 24.619], [9.562, 6.025, 24.626], [7.696, 0.852, 19.345], [2.92, 0.732, 19.038], [5.603, 0.768, 24.24], [4.353, 4.275, 22.658], [8.195, 6.021, 23.149], [4.373, 9.163, 15.734], [4.546, 7.982, 20.543], [4.353, 0.768, 22.653], [7.078, 4.27, 22.856], [5.753, 7.893, 15.9], [7.077, 0.769, 22.855], [3.449, 6.051, 21.004], [4.309, 6.028, 24.616], [6.191, 7.32, 19.611], [0.33, 1.735, 19.593], [5.607, 4.27, 24.243], [4.461, 0.914, 20.4], [7.077, 7.77, 22.858], [4.433, 4.173, 20.586], [1.826, 0.768, 22.851], [9.605, 0.77, 22.665], [9.564, 2.519, 24.62], [6.752, 9.52, 24.671], [1.823, 4.272, 22.846], [2.941, 9.517, 23.135], [4.31, 9.521, 24.608], [9.471, 0.612, 20.422], [1.889, 9.404, 19.24], [0.36, 0.768, 24.246], [9.604, 4.272, 22.666], [5.602, 7.769, 24.244], [5.595, 9.735, 20.088], [0.361, 4.269, 24.247], [8.487, 5.996, 21.019], [0.358, 7.767, 24.25], [9.382, 9.759, 18.619], [1.507, 6.014, 24.67], [8.374, 9.307, 20.995], [1.507, 2.522, 24.662], [5.636, 3.799, 15.918], [0.7, 4.344, 19.206], [6.962, 2.734, 19.553], [2.943, 6.02, 23.138], [8.193, 9.52, 23.147], [4.31, 2.52, 24.607], [9.675, 4.423, 20.549], [6.751, 2.519, 24.667], [5.278, 1.939, 18.759], [0.752, 7.584, 18.974], [8.195, 2.519, 23.146], [9.835, 7.751, 20.513], [2.942, 2.521, 23.133], [3.092, 2.561, 20.918], [8.594, 2.617, 20.99], [9.605, 7.766, 22.665], [0.459, 9.558, 20.66], [1.915, 6.014, 19.537], [7.326, 9.209, 19.028], [4.352, 7.768, 22.655], [7.337, 5.988, 18.866], [1.35, 9.876, 17.326], [10.262, 5.446, 13.107], [4.713, 1.27, 16.116], [8.274, 3.334, 15.255], [2.135, 2.797, 17.03], [2.139, 8.188, 15.192], [8.523, 7.356, 18.932], [3.67, 3.989, 12.181], [0.874, 10.248, 13.913], [2.325, 6.39, 12.917], [8.807, 9.725, 13.742], [9.45, 2.996, 12.906], [10.103, 9.936, 16.974], [3.189, 4.416, 19.034], [3.144, 4.338, 15.085], [7.77, 5.365, 13.41], [6.763, 9.076, 17.179], [3.219, 7.79, 19.066]]}, "structure_after_r2SCAN": {"cell_angstrom": [10.5, 10.5, 30.0], "elements": "O O O O Si Si O Si Si Si Si O O Si O O O O Si O O O Si O O O Si Si O Si Si Si Si O O O O Si O O O Si O Si O O O O Si O O O O O O Si Si O Si O O O O O Si O O O O Si O O Hf O O O O O O O O O O O O O O Hf O Hf O Hf O O Hf O O O O O Hf Hf O Hf O O O O O Hf O Hf Hf Hf O Hf O Hf O Hf O O O O O O Hf Hf Hf O Hf O O O Hf Hf Hf O O O O Hf Hf O V O Ba Ba Ba O Ba O Ba O O Ba O V O O O O O", "tags": "1110011010111111010010010010010001010111011110111000001101001110101001011121111211222112221122121211212122222221122212121212111222121121211211121111111111111111111", "positions_angstrom": [[2.118, 2.164, 14.545], [0.654, 6.426, 10.454], [0.668, 4.342, 15.295], [1.158, 9.436, 7.406], [10.282, 9.322, 8.212], [4.844, 4.984, 15.233], [7.785, 1.315, 11.805], [3.871, 9.848, 6.72], [2.005, 3.52, 15.449], [7.702, 5.45, 6.672], [3.392, 0.452, 9.477], [3.772, 6.796, 10.654], [5.263, 5.441, 13.672], [6.588, 6.23, 13.066], [5.922, 10.29, 12.551], [10.071, 1.72, 10.6], [6.388, 6.367, 6.473], [1.887, 8.504, 11.292], [8.786, 3.986, 9.065], [4.925, 8.612, 6.55], [10.255, 4.575, 8.92], [4.45, 1.598, 9.042], [5.206, 7.167, 7.233], [1.833, 1.672, 12.094], [5.641, 7.363, 8.798], [8.546, 9.056, 5.632], [4.359, 10.011, 12.381], [4.771, 2.083, 7.529], [7.656, 3.997, 5.937], [0.994, 5.015, 9.768], [1.164, 9.407, 5.794], [3.706, 4.853, 8.129], [9.131, 0.048, 6.035], [4.843, 4.948, 9.355], [3.899, 6.18, 7.193], [8.315, 3.627, 10.544], [9.299, 10.493, 7.665], [8.911, 2.439, 11.544], [5.427, 2.423, 12.589], [4.061, 8.445, 12.679], [9.624, 7.906, 7.752], [0.376, 8.035, 10.928], [3.52, 0.339, 13.498], [1.979, 0.92, 13.534], [3.86, 10.366, 10.883], [0.422, 7.996, 5.386], [1.96, 1.267, 9.569], [6.212, 6.351, 11.391], [5.241, 6.412, 10.078], [3.931, 3.467, 7.297], [6.352, 2.299, 7.396], [4.395, 0.877, 6.485], [0.125, 0.099, 5.329], [2.744, 9.601, 5.536], [9.745, 0.896, 16.037], [1.128, 2.062, 10.721], [9.46, 7.758, 6.116], [9.878, 7.951, 12.14], [7.792, 2.586, 6.743], [8.871, 6.288, 5.896], [4.659, 6.411, 16.009], [7.078, 1.257, 14.371], [6.666, 7.635, 13.951], [8.246, 1.367, 5.753], [6.507, 1.316, 12.865], [8.867, 2.793, 7.954], [1.29, 3.744, 10.796], [2.251, 5.004, 8.827], [7.91, 5.144, 8.277], [2.994, 7.487, 11.902], [3.472, 9.816, 8.308], [10.451, 9.132, 9.794], [2.303, 2.866, 18.832], [10.104, 8.723, 15.886], [1.863, 9.746, 24.474], [6.063, 2.744, 20.9], [8.677, 4.577, 18.717], [7.194, 6.33, 17.16], [6.4, 4.956, 19.47], [7.105, 6.248, 24.476], [3.559, 9.782, 20.808], [0.882, 6.306, 20.811], [2.177, 7.996, 22.657], [9.92, 9.751, 24.424], [9.917, 6.255, 24.431], [8.037, 1.069, 19.151], [3.25, 0.953, 18.857], [5.958, 0.998, 24.045], [4.707, 4.505, 22.464], [8.549, 6.251, 22.954], [4.557, 9.224, 15.678], [4.877, 8.21, 20.35], [4.707, 0.998, 22.458], [7.433, 4.5, 22.661], [5.938, 7.966, 15.813], [7.432, 0.999, 22.66], [3.784, 6.28, 20.808], [4.663, 6.258, 24.422], [6.531, 7.54, 19.465], [0.651, 1.98, 19.468], [5.961, 4.5, 24.048], [4.803, 1.13, 20.208], [7.431, 8.0, 22.663], [4.769, 4.406, 20.392], [2.18, 0.998, 22.656], [9.96, 0.999, 22.47], [9.919, 2.749, 24.425], [7.106, 9.75, 24.476], [2.178, 4.502, 22.651], [3.295, 9.747, 22.94], [4.664, 9.75, 24.413], [9.79, 0.833, 20.241], [2.23, 9.631, 19.046], [0.715, 0.998, 24.051], [9.959, 4.502, 22.471], [5.957, 7.999, 24.049], [5.921, 9.952, 19.884], [0.715, 4.498, 24.052], [8.815, 6.213, 20.818], [0.713, 7.996, 24.055], [9.701, 9.963, 18.444], [1.862, 6.244, 24.475], [8.711, 9.524, 20.804], [1.862, 2.751, 24.468], [5.836, 3.9, 15.828], [1.035, 4.564, 19.043], [7.287, 2.946, 19.344], [3.298, 6.249, 22.943], [8.547, 9.75, 22.952], [4.665, 2.75, 24.412], [9.997, 4.642, 20.349], [7.106, 2.749, 24.472], [5.619, 2.124, 18.563], [1.09, 7.805, 18.777], [8.55, 2.749, 22.951], [10.174, 7.983, 20.31], [3.296, 2.751, 22.938], [3.435, 2.787, 20.736], [8.907, 2.852, 20.799], [9.96, 7.996, 22.47], [0.796, 9.787, 20.459], [2.247, 6.236, 19.349], [7.642, 9.414, 18.826], [4.707, 7.998, 22.46], [7.662, 6.204, 18.702], [1.644, 10.096, 17.146], [10.364, 5.475, 13.069], [4.819, 1.369, 16.008], [8.41, 3.336, 15.21], [2.385, 2.915, 16.905], [2.322, 8.193, 15.12], [8.852, 7.571, 18.733], [3.745, 4.01, 12.119], [0.985, 10.258, 13.875], [2.385, 6.433, 12.916], [8.902, 9.75, 13.721], [9.545, 2.987, 12.876], [10.395, 10.084, 16.796], [3.52, 4.631, 18.849], [3.342, 4.356, 14.941], [7.886, 5.38, 13.347], [7.032, 9.204, 17.009], [3.564, 8.024, 18.866]]}, "run_times": ["melt and quench of 2 cells with the learned potential PET-MAD, 64 runs (163 atoms): 2,195 to 5,053 s each on 4 vCPUs (AMD EPYC, Intel Xeon).", "r²SCAN relaxation, 128 runs (163 atoms): 127 to 901 s each on 16 vCPUs (AMD EPYC, Intel Xeon).", "HSE06 single point, 4 runs (163 atoms): 440 to 866 s each on 16 vCPUs (AMD EPYC, Intel Xeon)."]}